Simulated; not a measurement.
{"formula": "Rb2AgCdBr5", "space_group": "Cmc2_1", "property": "lattice thermal conductivity", "of": {"temperature_K": 600}, "method": {"name": "the phonons' Boltzmann equation with three-phonon, four-phonon and isotope scattering, and wave-like tunnelling between branches, on forces from r²SCAN+rVV10", "program": "The DFT code, phono3py 4.13 and FourPhonon 1.3, with our own scripts for the force constants", "known_error": "In our tests near 300 K, some in PBEsol, crystals that were too anharmonic for this method or had imaginary modes came out at 0.3 to 4 times the measured value."}, "notes": ["The crystal is taken as perfectly ordered, and any mixing of its elements on one kind of site, as in a solid solution, would usually lower the conductivity, and greatly if their masses differ widely.", "An element's sites are numbered in the order in which the structure lists them.", "Wavevectors q are in the reciprocal axes of the conventional cell. After ≡ comes the shortest equivalent one.", "The remaining notes are on the crystal's structure and ground state.", "r²SCAN+rVV10 puts Cu's and Ag's filled d levels too high, so such a compound's gap is typically 1 to 2 eV too narrow, and can close."], "caution": "Some of these results are doubtful; see the notes after them.", "structure": {"cell": {"a": 4.322, "b": 19.225, "c": 13.732}, "sites": [["Rb", "4a", 0, 0.1123, 0], ["Rb", "4a", 0, 0.1338, 0.3815], ["Ag", "4a", 0, 0.4578, 0.2496], ["Cd", "4a", 0, 0.2088, 0.6749], ["Br", "4a", 0, 0.0662, 0.6422], ["Br", "4a", 0, 0.2855, 0.04], ["Br", "4a", 0, 0.3073, 0.3128], ["Br", "4a", 0, 0.3487, 0.6892], ["Br", "4a", 0, 0.493, 0.9235]], "relaxed_in": "r²SCAN+rVV10", "starting_structure": "a calculated one from the Alexandria database"}, "values": {"conductivity_W_per_m_K": null}, "ground_state": {"method": "r²SCAN+rVV10", "program": "dft", "energy_above_hull_meV_per_atom": 22, "magnetic_order": "none"}, "notes_on_the_results": {"notes": ["The conductivity isn't settled, since in displacements as large as thermal motion's at 600 K the cubic forces are 47.6% of the harmonic ones, and we trust force constants of the lattice at rest only up to 30%. The fitted force constants give no imaginary phonon.", "Its phonons' widths are on average 34.9% of their frequencies, counting none as over 100%, where we trust this perturbation theory only up to 8%. Without four-phonon scattering, whose calculated rates are unsure once they are so high, the mean width would be 18.3%. The solution itself came to 0.25 W/(m K), as a mean over directions. That and the figures below may be far off, and count as no values. In our tests, crystals that were too anharmonic mostly came out at 0.4 to 0.9 times their measured conductivities, but CuI at 4 times. The force constants were fitted to the forces in 78 randomly displaced supercells, with Born charges found by perturbation theory with r²SCAN.", "By direction, the solution came to 0.28 W/(m K) along a, 0.23 along b and 0.23 along c.", "The heat capacity is 1.30 MJ/(m³ K). In displacements as large as classical thermal motion's, the cubic forces are 48% of the harmonic ones. The strongest bonds set that figure, which says little of a loosely held atom. Over all the modes, most of which carry little heat, the phonons' widths are on average 34.9% of their frequencies, and would be 18.3% without four-phonon scattering. Four-phonon collisions make 43% of the scattering of those that carry the heat.", "Half of the heat is carried by phonons below 19 cm⁻¹, and nine tenths below 88, in a spectrum that reaches 180. Half is carried by free paths of over 0.96 nm, in modes that hold 0.89% of the heat capacity. Half is carried by phonons that are faster than 1.0 km/s, and half by those that live longer than 1.1 ps. These medians follow whichever modes still carry the heat, so more scattering can raise them.", "By frequency, in steps of 20 cm⁻¹ from zero, the shares of the heat are 53, 15, 13, 7, 6 and 4%, with 3% above 120. By branch, counted from the lowest at each wavevector, the first 6 carry 25, 15, 16, 2, 3 and 1%, and the other 48 together 36%.", "These are the 8 modes with the largest shares of the heat on this mesh of 390 wavevectors, each with its number of equivalent wavevectors, its frequency, speed and lifetime, and their joint share: branch 3 at q = (0, 0, 1/5), ×2, 11 cm⁻¹, 2.2 km/s, 7.8 ps, 5.2%; branch 1 at q = (0, 0, 1/5), ×2, 6 cm⁻¹, 1.3 km/s, 23 ps, 5.1%; branch 1 at q = (1/13, 0, 0), ×2, 8 cm⁻¹, 1.4 km/s, 7.8 ps, 2.6%; branch 1 at q = (0, 1/3, 0), ×2, 7 cm⁻¹, 1.1 km/s, 11 ps, 2.3%; branch 2 at q = (1/13, 0, 1/5), ×4, 10 cm⁻¹, 1.3 km/s, 4.9 ps, 2.2%; branch 1 at q = (1/13, 0, 1/5), ×4, 9 cm⁻¹, 1.1 km/s, 6.7 ps, 2.1%; branch 2 at q = (0, 1/3, 0), ×2, 8 cm⁻¹, 1.3 km/s, 5.9 ps, 1.8%; branch 1 at q = (1/13, 1/3, 1/5), ×8, 10 cm⁻¹, 1.1 km/s, 2.6 ps, 1.6%. The modes nearest Γ also stand for the longer waves that the mesh misses, so their shares, and those of the lowest frequencies, depend on the mesh. The four-phonon rates are sampled at random, so the lifetime and share of a mode that is scattered mostly that way can be far off.", "It would be 17% higher without four-phonon scattering, the same with one isotope of each element, and the same by relaxation times, which treat every collision as resisting the flow. Tunnelling between modes gives 82% of it, or 0.20 W/(m K), which is left out of the shares of the heat above. Our own correction for the longest sound waves, which phono3py's mesh samples poorly, gives 2% of the conductivity. In grains of 100 nm, whose walls scatter every phonon, it is 0.25 W/(m K), or 100% as much. That includes 0.20 W/(m K) of tunnelling, which was calculated again with the walls' scattering added to the modes' widths. Of the heat in those grains, tunnelling aside, half is carried below 20 cm⁻¹ and nine tenths below 89, and the lowest three branches carry 55%. With tunnelling, the conductivity within such a grain is 0.28 W/(m K) along a, 0.23 along b and 0.23 along c. Tunnelling isn't calculated again for the mean values without four-phonon scattering and with one isotope of each element, but is held at 0.20 W/(m K).", "By the fitted force constants, the lowest optical mode at Γ is 22 cm⁻¹, moving the atoms mostly along a, with 50% of its kinetic energy on Ag, 36% on Br (20% on Br1) and 11% on Cd; and the lowest mode of the waves that double the cell, at the zone-boundary point q = (1, 0, 0) ≡ (0, 1, 0), is 11 cm⁻¹, with 43% of its kinetic energy on Br (15% on Br4 and 13% on Br2), 30% on Rb (16% on Rb2 and 14% on Rb1), 15% on Cd and 12% on Ag. Under 40 cm⁻¹ the fit can be off by tens of cm⁻¹, and can hide a weak instability. A mode can be low because its atoms are heavy, so these shares needn't show which atom is held most loosely.", "At 600 K its phonons are strongly damped. Heat then also shifts their frequencies, which is left out, and can change the value by a third or more.", "In its harmonic spectrum, by frozen waves, a mode at Γ or on the zone's boundary is too soft, beside the calculation's noise, to be sure of its frequency or that it's real."]}, "run_times": {"this_property": ["Drawing of randomly displaced supercells: 1 s on 4 vCPUs (AMD EPYC).", "r²SCAN+rVV10 single point, 82 runs: from 5 s (54 atoms, 2 k-points) to 57 s (90 atoms, 6 k-points) on 16 vCPUs, summing to 20 min.", "r²SCAN DFPT permittivity and Born charges with their ground state (18 atoms, 40 k-points, further k-points of its own for the field's response): 70 s on 16 vCPUs (Intel Xeon).", "phono3py and FourPhonon, phonon Boltzmann transport with three-phonon scattering and randomly sampled four-phonon processes, after a fit of force constants to given forces (18 atoms, 390 three-phonon q-points): 3.9 min on 16 vCPUs (AMD EPYC).", "Together these used 6.6 vCPU-hours."]}}